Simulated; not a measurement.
{"film": "amorphous In–Ga oxide (In:Ga = 3:1)", "defect": "a proton", "series": "Protons in whole cells of amorphous In–Ga–Zn oxides, from film to film", "method": "Plane-wave PAW DFT in our DFT code, at the one k-point (¼, ¼, ¼) and at the film's own fixed lattice. r²SCAN found the structures, with the middle of a smooth cutoff at 330 eV in the searches and then at 540 eV. HSE06, DD-PBE0 and HISS are single points at those structures, at 510 eV. DD-PBE0 has 1/ε∞ = 0.255 of exact exchange, by the film's calculated ε∞, and HISS is a double range-separated hybrid. An even number of electrons was relaxed without spin, and then tested for a lower magnetic state in r²SCAN, but not in the hybrids. \"HSE06, relaxed\" has each structure converged again in HSE06. The search alone was at the k-point (½, ½, ½). A site is named by the metals about its O in the perfect film. The proton was relaxed from three starts on every O, and from more on the lower ones, with no anneal of the film. The hydride was relaxed in holes throughout the cell, and again about the lowest. A minimum or a hop wasn't kept if its atoms that move over 0.5 Å are 20 or more, and form a chain across the cell, and so join their own images. A glass can relax for good when it's disturbed. So at low or limiting minima the defect was undone and the film relaxed, and any gain of over 0.05 eV was added back there, and at each minimum that is nearer to that film than to the first. That test can miss a gain, so a low site may still owe some of its depth to one. It can also find a gain that a form hadn't taken, which puts that form too high. At −1, H was also searched throughout the cell as a hydroxyl beside two electrons that metals trap, mostly by drawing two metals together as the O between them made way. That search was at (¼, ¼, ¼), and passed over any form whose undoing left the glass itself lower. Each such form has its own correction for images. It had no hops, so how fast it arises is unknown. Hops between those minima were then tried in rounds, the likeliest to carry the flow first, by nudged elastic bands or from guessed saddles, and each saddle was converged and relaxed down both sides. It gets the lesser of their gains, and lies no lower than either. A converged elastic band also joins its own ends, at its top, and a low one that failed to was run longer, with twice the images. A band can step over a narrow saddle or a gain, or pass through a minimum or a hop that spans the cell, and so may join its ends too low. The search paired only minima whose O lie within 3.5 Å in the perfect film, and tried at most two hops between two O. But the film can shift two O together, so a last stage also allowed pairs whose O lie further apart, and any hop that was guessed to be low. It tried those that were likely to lower the way across, in up to six rounds. The long-range barrier is the top of the lowest way that was found from a site to its own periodic image, over the cell's lowest site, without the zero-point energy. The diffusivity D is that of one defect in equilibrium on the whole periodic network, as the mean of three axes. The search aims at the lowest way in any direction, so D is often that of one channel, which repeats from cell to cell. Rates are from harmonic transition-state theory with quantum modes and no thermal expansion, times Skodje and Truhlar's tunnelling factor for a parabolic barrier. A prefactor is one saddle's rate divided by exp(−barrier/kT), so it includes the zero-point energy, which the barrier leaves out. Every method's rate has r²SCAN's prefactor, in which any other mode within 15 cm⁻¹ of zero counts as 15. The modes are the whole cell's, at the search's settings. A site's share of the time includes its vibrations' free energy, and a rate from the lowest site counts only for that site's share. Only the sites and saddles that matter most were converged at 540 eV, and have their own hybrids and modes. The rest keep the search's energies, moved as those moved on average, though a hybrid can reorder them by a few tenths of an eV. A linear fit of ours, of the hybrids' energies to interatomic distances, then picked any further minima of charge +1 that a hybrid might put under the lowest, and up to three of those were converged too. One was passed over if it lay in another relaxed film, or if its own or a neighbour's undoing showed a gain in r²SCAN, or by that fit one of over half its depth in a hybrid. No value is the fit's. It also picked saddles to converge, where their assumed heights made a hybrid's way across seem too low or too high. A step's free energy is never taken as lower than that of either end. Where unconverged minima more than halved D in that way, the weightiest were converged too. A missed hop would make D too low, and a missed deeper site too high. A real film also has rarer and deeper sites than one cell, and other defects that trap, so fewer defects should move more slowly there. A formation energy has the Fermi level at the same method's conduction edge, with the atoms at rest, counts O from ½O₂ and H from ½H₂, and has Kumagai and Oba's correction for a charge's images, as the mean over the cell's converged structures at that charge. The level is the Fermi level at which the lowest forms that were found at the two charges tie, wherever they lie in the cell. It's counted from that edge, so one in the gap is negative. D at the edge is for the Fermi level at the conduction edge, if the proton freely becomes the cell's lowest hydride or, where that was searched, its lowest hydroxyl beside two trapped electrons, which are assumed not to move. It counts H's own three modes in each. A hydride can in fact hop, which may raise it by several decades where the (+1/−1) level is in the gap, while a lower form at −1 would lower it. In, Ga and Zn count as bonded to O within 2.65, 2.35 and 2.5 Å, and to H within 2.45, 2.2 and 2.25. A bond to O is broken or made if it passes that by 0.15 Å on both sides.", "film's_making": "The film is modelled by 8 cubic, periodic and stoichiometric cells of 180 atoms, with no surface and no hydrogen of their own. A learned potential cooled each from a melt, at 10 K/ps from 1,900 to 700 K, at no pressure. r²SCAN relaxed the cells to zero pressure, though a cube keeps a shear stress of about 1 GPa, and aged them: it put a vacancy (neutral, and +2) or a proton at each O, or a hydride beside each metal atom, relaxed, undid that and relaxed again, and kept any form that was over 0.04 eV lower with no O–O or metal–metal bond. A wider search can still find lower ones. A sputtered or ALD film isn't made so, and its structure may differ.", "known_errors": "In six cells of different compositions, r²SCAN's search went on with more starts at every O and about 70% more hops, but within its limits on which minima it pairs. That moved the barrier by at most 0.04 eV (3%), and D at 300 °C by at most 0.4 of a decade. An anneal by a learned potential, of 32 ps at up to 900 K, then led to a deeper site in two, by 0.12 and 0.18 eV (9 and 15% of the barrier, and about a decade in D), or in all six, by up to 0.5, if changes that span the cell count. In 14 cells the lowest site and the two weightiest saddles were converged again in a cell eight times as large, in r²SCAN at the lower cutoff and with no new search. The heights of 27 saddles moved by 0.12 eV (root mean square; 9% of the mean barrier), and by up to 0.3, while 1 didn't converge. None of those cells was of lowered density. Some of a site's depth in a hybrid may be a gain of the film's that r²SCAN lacks. The remaining tests were of single hops in such films. At the full cutoff and with opposite finite differences, 12 hops' r²SCAN prefactors moved by 0.08 of a decade (root mean square; 20%), but the harmonic approximation itself wasn't tested. At the same structures, 31 r²SCAN barriers differed in VASP by 0.05 eV (root mean square; 6%). Against the RPA at the same structures, 36 barriers of defects with H were on average 12% lower in r²SCAN, and 7 to 8% in HSE06 and DD-PBE0, while HISS's scattered by 12%. For 24 of bare vacancies, the root mean square difference was 5% in HSE06 and DD-PBE0, 10% in r²SCAN and 14% in HISS.", "lab_check": "For H⁺ in crystalline In₂O₃, HSE06's diffusivity at 450 °C was 6 times the measured one, within our bar of 30 times, but its activation energy was 44% (0.21 eV) too high, which misses our bar of 25%. In amorphous InGaZnO₄, HSE06's diffusivity (a geometric mean of eight cells) was off from four measured ones by a factor of 12 (from the logarithms' root mean square), within the bar of 30, being about 12 times too low at 100 °C and 19 times too high at 400. Its activation energy was 54% (0.44 eV) over the slope through those four, which misses the bar of 25%, and the other methods' were 46 to 68% over. The search was widened after the first comparison, in which HSE06 had a factor of 14 and 61%. The four are from one study, by way of a later paper's figure, of films rich in H whose ratio we took to be 1:1:1, and don't lie on one line: deuterium's slope up to 200 °C is 0.89 eV, and H's from 300 °C is 1.29. In crystalline ZnO, where we set no bar as measured slopes disagree, HSE06's diffusivity at 300 °C was about 85 times two measured ones, which traps may lower. Models of films' anneals and transistors' drift that were built on like calculations have missed their tests against measurements.", "cell": {"name": "cell 6", "atoms": "In54 Ga18 O108", "side_Å": 13.28, "film's_density_g/cm³": 6.51, "defects_per_cm³": "4e+20"}, "search": "480 relaxations and 381 tried hops (21 of them in the last stage) gave 317 minima and 283 saddles that were kept. Of those, 8 sites and 17 tops were converged at 540 eV and kept, which in r²SCAN at 300 °C have 85% of the defect's time and 39% of the resistance. The main ones are given.", "lowest_sites": [{"site": "O 105 (In3)", "hydrogen": [{"nearest_O_Å": 0.979, "next_O_Å": 2.13, "between_those_O_Å": 2.66, "nearest_O's_metals": "In at 2.11 Å (5 O), In at 2.13 Å (6 O), In at 2.44 Å (6 O)", "Bader_charge_e": 0.62}], "film's_change": {"furthest_move": "O by 0.44 Å"}, "over_the_lowest_eV": {"r²SCAN": 0.0, "HSE06": 0.05, "DD-PBE0": 0.05, "HISS": 0.19, "HSE06, relaxed": 0.04}, "share_of_the_defect's_time_in_r²SCAN": {"100 °C": "64%", "400 °C": "42%"}}, {"site": "O 75 (In3)", "hydrogen": [{"nearest_O_Å": 0.972, "next_O_Å": 2.44, "between_those_O_Å": 3.3, "nearest_O's_metals": "In at 2.19 Å (5 O), In at 2.20 Å (5 O), In at 2.33 Å (6 O)", "Bader_charge_e": 0.6}], "film's_change": {"furthest_move": "O by 0.37 Å", "bonds_made": "1 In–O"}, "over_the_lowest_eV": {"r²SCAN": 0.02, "HSE06": 0.08, "DD-PBE0": 0.08, "HISS": 0.2, "HSE06, relaxed": 0.09}, "share_of_the_defect's_time_in_r²SCAN": {"100 °C": "6%", "400 °C": "6%"}}, {"site": "O 133 (In3)", "hydrogen": [{"nearest_O_Å": 0.967, "next_O_Å": 2.49, "between_those_O_Å": 3.01, "nearest_O's_metals": "In at 2.14 Å (6 O), In at 2.17 Å (6 O), In at 2.57 Å (6 O)", "Bader_charge_e": 0.58}], "film's_change": {"furthest_move": "O by 0.38 Å", "bonds_broken": "1 Ga–O", "bonds_made": "1 In–O"}, "over_the_lowest_eV": {"r²SCAN": 0.04, "HSE06": 0.0, "DD-PBE0": 0.0, "HISS": 0.0, "HSE06, relaxed": 0.0}, "share_of_the_defect's_time_in_r²SCAN": {"100 °C": "5%", "400 °C": "9%"}}], "lowest_way_across_in_r²SCAN": {"steps": 22, "sites": "O 158 (In4), O 157 (In3), O 143 (In3Ga), O 147 (In3), O 133 (In3), O 113 (In4), O 139 (In2Ga), O 171 (In3Ga), O 158 (In4)"}, "limiting_steps": [{"step": "the proton turns on its O", "top": "a saddle", "sites": ["In2Ga"], "H_moves_Å": 2.3, "film's_change": {"furthest_move": "O by 0.36 Å"}, "hydrogen": [{"nearest_O_Å": 0.959, "next_O_Å": 2.28, "between_those_O_Å": 2.95, "nearest_O's_metals": "Ga at 1.85 Å (4 O), In at 2.15 Å (6 O)", "Bader_charge_e": 0.55}], "atoms_within_3.5_Å_of_the_moving_H_xyz": "H 0.00 0.00 0.00; O -0.04 -0.59 0.76; Ga 1.08 0.24 1.97; O 1.06 -0.41 -1.98; In -0.44 1.10 -2.01; O -1.53 1.76 -0.35; O 2.34 0.78 0.69; In -1.83 -1.79 0.79; O -1.38 -0.59 -2.66; In 2.88 -0.63 -0.81; O 0.38 1.88 2.40; Ga -0.26 -2.03 -2.30; O -2.75 0.15 1.61; O -1.07 -2.94 -0.86; In -1.68 2.06 1.90; O 0.74 2.75 -1.79", "imaginary_wavenumber_cm⁻¹": 568, "over_the_lowest_site_eV": {"r²SCAN": 1.03, "HSE06": 1.06, "DD-PBE0": 1.07, "HISS": 1.2, "HSE06, relaxed": 1.06}, "prefactor_from_r²SCAN's_lowest_site_THz": {"100 °C": 1.3, "200 °C": 1.3, "300 °C": 1.4, "400 °C": 1.4}, "share_of_the_network's_resistance_in_r²SCAN": {"100 °C": "20%", "400 °C": "7%"}}, {"step": "the film rearranges about the defect", "top": "a saddle", "sites": ["In4"], "H_moves_Å": 0.22, "film's_change": {"furthest_move": "In by 1.13 Å", "move_over_0.5_Å": "1 In", "bonds_broken": "2 In–O", "bonds_made": "2 In–O"}, "hydrogen": [{"nearest_O_Å": 1.002, "next_O_Å": 1.64, "between_those_O_Å": 2.64, "nearest_O's_metals": "In at 2.24 Å (6 O), In at 2.27 Å (6 O), In at 2.37 Å (4 O)", "Bader_charge_e": 0.61}], "atoms_within_3.5_Å_of_the_moving_H_xyz": "H 0.00 0.00 0.00; O -0.94 -0.32 -0.11; O 1.55 0.43 0.34; In 1.18 -0.82 2.04; O -0.33 2.41 -0.84; In -2.13 1.61 -0.14; O 1.19 -1.73 -1.66; In -0.75 -1.30 -2.26; In -1.97 -1.20 1.67; In 2.41 -0.06 -1.56; In 1.27 2.54 0.57; O 0.23 2.05 2.28; O -0.25 0.49 -3.08; O 0.15 -2.75 1.70; O -0.66 -0.41 3.17; Ga 0.36 2.16 -2.54", "imaginary_wavenumber_cm⁻¹": 59, "over_the_lowest_site_eV": {"r²SCAN": 1.04, "HSE06": 0.9, "DD-PBE0": 0.89, "HISS": 0.8, "HSE06, relaxed": 0.89}, "prefactor_from_r²SCAN's_lowest_site_THz": {"100 °C": 0.56, "200 °C": 0.73, "300 °C": 0.82, "400 °C": 0.88}, "share_of_the_network's_resistance_in_r²SCAN": {"100 °C": "10%", "400 °C": "5%"}, "sets_the_barrier_in": ["r²SCAN"]}, {"step": "the film rearranges about the defect", "top": "a saddle", "sites": ["In2Ga"], "H_moves_Å": 0.12, "film's_change": {"furthest_move": "O by 0.69 Å", "move_over_0.5_Å": "1 O and 1 In", "bonds_broken": "2 In–O", "bonds_made": "2 In–O"}, "hydrogen": [{"nearest_O_Å": 1.023, "next_O_Å": 1.55, "between_those_O_Å": 2.57, "nearest_O's_metals": "Ga at 2.02 Å (5 O), In at 2.25 Å (5 O), In at 2.48 Å (5 O)", "Bader_charge_e": 0.62}], "atoms_within_3.5_Å_of_the_moving_H_xyz": "H 0.00 0.00 0.00; O -0.70 -0.74 0.10; O 0.91 1.25 -0.18; Ga 0.47 -2.29 0.66; In -1.79 0.49 1.63; O 1.86 -1.08 1.33; In 0.79 0.95 -2.28; In -2.26 -0.13 -1.73; O -0.50 -0.62 -2.81; O -1.35 1.93 -1.78; In 2.45 1.11 1.38; In 0.15 3.17 0.11; O -1.66 2.48 1.19; O 0.74 1.47 2.77; O -0.92 -0.79 2.99; O -3.30 0.57 -0.01; O 1.07 -3.05 -0.93", "imaginary_wavenumber_cm⁻¹": 112, "over_the_lowest_site_eV": {"r²SCAN": 1.02, "HSE06": 1.06, "DD-PBE0": 1.08, "HISS": 1.28, "HSE06, relaxed": 1.07}, "prefactor_from_r²SCAN's_lowest_site_THz": {"100 °C": 1.1, "200 °C": 1.0, "300 °C": 0.95, "400 °C": 0.89}, "share_of_the_network's_resistance_in_r²SCAN": {"100 °C": "7%", "400 °C": "3%"}}, {"step": "the proton turns on its O", "top": "a saddle", "sites": ["In3"], "H_moves_Å": 2.41, "film's_change": {"furthest_move": "O by 0.53 Å", "move_over_0.5_Å": "1 O"}, "hydrogen": [{"nearest_O_Å": 0.979, "next_O_Å": 2.15, "between_those_O_Å": 3.05, "nearest_O's_metals": "In at 2.17 Å (6 O), In at 2.23 Å (5 O), In at 2.48 Å (6 O)", "Bader_charge_e": 0.57}], "atoms_within_3.5_Å_of_the_moving_H_xyz": "H 0.00 0.00 0.00; O -0.84 -0.48 0.16; O 1.62 1.26 0.64; In 0.44 0.26 2.16; In -0.67 -0.83 -1.98; O 1.46 -0.86 -1.68; O -0.31 1.12 -2.43; In 2.89 -0.03 -0.41; In -1.17 -2.42 1.20; O 1.91 -1.27 2.02; O -1.11 1.71 2.39; O 0.61 -3.20 0.48; O -0.83 -1.26 3.00", "imaginary_wavenumber_cm⁻¹": 229, "over_the_lowest_site_eV": {"r²SCAN": 1.0, "HSE06": 1.06, "DD-PBE0": 1.07, "HISS": 1.23, "HSE06, relaxed": 1.06}, "prefactor_from_r²SCAN's_lowest_site_THz": {"100 °C": 1.6, "200 °C": 1.6, "300 °C": 1.5, "400 °C": 1.5}, "share_of_the_network's_resistance_in_r²SCAN": {"100 °C": "2%", "400 °C": "3%"}, "sets_the_barrier_in": ["HSE06", "DD-PBE0", "HSE06, relaxed"]}, {"step": "the proton moves to another O", "top": "a saddle", "sites": ["In4", "In4"], "H_moves_Å": 1.72, "film's_change": {"furthest_move": "O by 0.69 Å", "move_over_0.5_Å": "1 O", "bonds_broken": "1 In–O"}, "hydrogen": [{"nearest_O_Å": 1.1, "next_O_Å": 1.4, "between_those_O_Å": 2.49, "nearest_O's_metals": "In at 2.17 Å (5 O), In at 2.31 Å (6 O), In at 2.32 Å (6 O), In at 2.53 Å (6 O)", "Bader_charge_e": 0.6}], "atoms_within_3.5_Å_of_the_moving_H_xyz": "H 0.00 0.00 0.00; O -0.25 -0.90 -0.57; O 0.42 1.04 0.83; In 1.51 -1.59 0.77; In -1.69 1.06 -1.26; O -0.32 -1.23 2.20; O 0.20 1.52 -2.04; In 1.79 1.74 -0.63; O 2.51 -0.29 -0.68; In -1.71 -1.89 0.70; O -2.86 -0.14 0.32; In 0.45 0.57 3.03; O -2.03 2.47 0.28; In -0.49 -1.81 -2.69; In -0.32 3.14 1.35; O -2.39 -0.64 -2.47", "imaginary_wavenumber_cm⁻¹": 248, "over_the_lowest_site_eV": {"r²SCAN": 1.11, "HSE06": 1.1, "DD-PBE0": 1.1, "HISS": 1.18, "HSE06, relaxed": 1.08}, "prefactor_from_r²SCAN's_lowest_site_THz": {"100 °C": 98.0, "200 °C": 67.0, "300 °C": 51.0, "400 °C": 42.0}, "share_of_the_network's_resistance_in_r²SCAN": {"100 °C": "1%", "400 °C": "2%"}, "sets_the_barrier_in": ["HISS"]}], "long-range_barrier_eV": {"r²SCAN": 1.04, "HSE06": 1.06, "DD-PBE0": 1.07, "HISS": 1.18, "HSE06, relaxed": 1.06}, "its_range_across_methods": {"eV": 0.14, "percent_of_their_mean": 13}, "that_barrier_plus_the_lowest_site's_formation_energy_eV": {"r²SCAN": -0.14, "HSE06": 0.02, "DD-PBE0": 0.34, "HISS": 0.38, "HSE06, relaxed": 0.04}, "level_(+1/−1)_between_the_lowest_forms,_with_H⁻_alone_at_−1,_from_the_conduction_edge_eV": {"r²SCAN": 1.17, "HSE06": 1.0, "DD-PBE0": 0.67, "HISS": 0.57, "HSE06, relaxed": 0.94}, "that_level_with_the_lower_of_H⁻_and_a_hydroxyl_beside_two_trapped_electrons_eV": {"r²SCAN": 0.9, "HSE06": 0.71, "DD-PBE0": 0.39, "HISS": 0.4, "HSE06, relaxed": 0.67}, "methods_agree_on_that_one's_sign": true, "diffusivity": {"100 °C": {"log10_of_D_in_cm²/s": {"r²SCAN": -15.8, "HSE06": -15.2, "DD-PBE0": -15.3, "HISS": -16.3, "HSE06, relaxed": -15.2}, "range_in_decades": 1.2, "log10_of_D_at_the_edge": "the same", "proton's_over_deuteron's_in_r²SCAN": 1.5}, "200 °C": {"log10_of_D_in_cm²/s": {"r²SCAN": -12.9, "HSE06": -12.6, "DD-PBE0": -12.6, "HISS": -13.2, "HSE06, relaxed": -12.5}, "range_in_decades": 0.7, "log10_of_D_at_the_edge": "the same", "proton's_over_deuteron's_in_r²SCAN": 1.5}, "300 °C": {"log10_of_D_in_cm²/s": {"r²SCAN": -11.1, "HSE06": -10.8, "DD-PBE0": -10.8, "HISS": -11.2, "HSE06, relaxed": -10.8}, "range_in_decades": 0.5, "log10_of_D_at_the_edge": "the same", "proton's_over_deuteron's_in_r²SCAN": 1.4}, "400 °C": {"log10_of_D_in_cm²/s": {"r²SCAN": -9.8, "HSE06": -9.6, "DD-PBE0": -9.6, "HISS": -9.9, "HSE06, relaxed": -9.6}, "range_in_decades": 0.3, "log10_of_D_at_the_edge": "the same", "proton's_over_deuteron's_in_r²SCAN": 1.4}}, "Arrhenius_fit_of_D": {"activation_energy_eV": {"r²SCAN": 1.01, "HSE06": 0.93, "DD-PBE0": 0.94, "HISS": 1.08, "HSE06, relaxed": 0.93}, "log10_of_D0_in_cm²/s": {"r²SCAN": -2.2, "HSE06": -2.6, "DD-PBE0": -2.6, "HISS": -1.8, "HSE06, relaxed": -2.6}}, "notes": ["The defect was undone at 74 minima of charge +1, and the film gained under 0.05 eV at each.", "At 540 eV, 1 of the search's low minima became the same structure as another, which is counted once.", "At 2 of these sites and saddles the modes failed, or didn't suit a minimum or a saddle, so the others' stand in."], "run_times": ["rough r²SCAN relaxations of a search, in our DFT code, 79 runs (180 atoms): 54 to 320 s each on 4 vCPUs (AMD EPYC, Intel Xeon).", "rough r²SCAN searches for saddles, from guesses or nudged elastic bands, with their descents, in our DFT code, 120 runs (181 atoms): 780 to 5,465 s each on 4 vCPUs (AMD EPYC, Intel Xeon).", "rough r²SCAN nudged elastic bands with twice the images, and their saddles and descents, in our DFT code (181 atoms): 710 s on 8 vCPUs (AMD EPYC).", "rough r²SCAN searches for saddles, from guesses or nudged elastic bands, with their descents, in our DFT code, 21 runs (181 atoms): 137 to 649 s each on 8 vCPUs (AMD EPYC, Intel Xeon).", "rough r²SCAN relaxations of a search, in our DFT code (180 atoms): 58 s on 8 vCPUs (Intel Xeon).", "r²SCAN relaxation and single point, in our DFT code, 9 runs (181 atoms): 12 to 18 s each on one H200.", "single points in HSE06, DD-PBE0, HISS, with the search for lower states, in our DFT code, 21 runs (181 atoms): 38 to 60 s each on one H200.", "HSE06 relaxation and single point, in our DFT code, 9 runs (181 atoms): 20 to 24 s each on one H200.", "the whole cell's rough r²SCAN force constants, by finite differences, in our DFT code, 21 runs (181 atoms): 129 to 201 s each on one H200.", "r²SCAN saddle search and single point, in our DFT code, 12 runs (181 atoms): 13 to 21 s each on one H200.", "HSE06 saddle search and single point, in our DFT code, 12 runs (181 atoms): 28 to 44 s each on one H200.", "the molecule H₂ in each method, in our DFT code (2 atoms): 44 s on one H200.", "r²SCAN saddle search and single point, in our DFT code, 5 runs (181 atoms): 230 to 362 s each on 8 vCPUs (AMD EPYC, Intel Xeon).", "single points in HSE06, DD-PBE0, HISS, with the search for lower states, in our DFT code, 5 runs (181 atoms): 44 to 59 s each on one H100.", "HSE06 saddle search and single point, in our DFT code, 5 runs (181 atoms): 32 to 43 s each on one H100.", "the whole cell's rough r²SCAN force constants, by finite differences, in our DFT code, 5 runs (181 atoms): 157 to 197 s each on one H100."]}